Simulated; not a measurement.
{"formula": "Eu2LuS3", "space_group": "P-3m1", "property": "plasma frequency and Fermi velocity", "method": {"name": "r²SCAN", "program": "The DFT code and BoltzTraP2 26.3.1", "known_error": "In our tests on 28 metals, its plasma frequencies missed the measured ones by 13% in the median and were mostly too high, most of all in the magnets Fe and FeSn, at 1.7 and 2.6 times the measured."}, "notes": ["BoltzTraP2 interpolated the bands from 683 irreducible k-points. The sums over the Fermi surface are at 300 K, without spin–orbit coupling. The plasma frequency is Drude's, unscreened. All electrons are taken to have one mean free path λ, which isn't calculated. Correlations that make electrons heavier are left out.", "These are the figures of the magnetic order that is given, and can change much with that order.", "The remaining notes are on the crystal's structure and ground state.", "r²SCAN puts Eu's filled 4f levels too high, which narrows the gap of a compound of divalent Eu or closes it, and its volume can be 5% too small.", "r²SCAN can choose the wrong magnetic order in a metal."], "caution": "The crystal's structure or ground state is in some doubt; see the notes after the results.", "structure": {"cell": {"a": 3.991, "c": 9.945}, "sites": [["Eu", "2d", "1/3", "2/3", 0.3278], ["Lu", "1a", 0, 0, 0], ["S", "1b", 0, 0, 0.5], ["S", "2d", "1/3", "2/3", 0.8525]], "relaxed_in": "r²SCAN", "starting_structure": "a calculated one from the Open Quantum Materials Database"}, "values": {"plasma_frequency_eV": 3.28, "rms_fermi_velocity_1e5_m_per_s": 5.6, "resistivity_times_mean_free_path_1e-16_ohm_m2": 26.4, "lowest_plasma_frequency_eV": 2.1, "highest_plasma_frequency_eV": 3.73, "resistivity_times_mean_free_path_along_best_axis_1e-16_ohm_m2": 20.8, "resistivity_times_mean_free_path_along_worst_axis_1e-16_ohm_m2": 57.9}, "ground_state": {"method": "r²SCAN", "program": "dft", "energy_above_hull_meV_per_atom": 6, "magnetic_order": "antiferromagnetic", "kind_of_order_is_decided_in_this_method": false}, "notes_on_the_results": {"notes": ["The plasma frequency is 3.73 eV in the ab plane and 2.10 along c, with a root mean square of 3.28. On their own k-mesh, these sums have 0.30 states per eV and atom at the Fermi level.", "The resistivity times λ is 20.8 × 10⁻¹⁶ Ω m² in the ab plane and 57.9 along c, with a harmonic mean of 26.4.", "The remaining notes are on the crystal's structure and ground state.", "The magnetic order is undecided, since the lowest states are too close to rank with confidence."]}, "run_times": {"this_property": ["r²SCAN single point with band energies, 7 runs (12 atoms, 768 k-points, spin-polarised): from 15 s (bands at 38 k-points) to 60 s (bands at 231 k-points) on 16 vCPUs, summing to 4.5 min.", "BoltzTraP2, band interpolation and Boltzmann transport, 4 runs (12 atoms, 12 bands): from 6 s (38 irreducible k-points) to 10 s (683 irreducible k-points) on 4 vCPUs (AMD EPYC), summing to 29 s.", "Together these used 73 vCPU-minutes."]}}